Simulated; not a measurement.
{"formula": "C40H28N2NiO6", "space_group": "P-1", "property": "Bader charges", "method": {"name": "r²SCAN+rVV10, with Bader's analysis of the density", "program": "our DFT code", "known_error": "In our tests on over 100 crystals, our DFT code's and VASP's mean charges of an element differed by 0.01 e in the median, and by about 0.3 e at most, in perchlorates, where our DFT code's match a calculation with all the electrons."}, "notes": ["Sites are numbered by element in the order of the structure's list, and are given only where an element's atoms differ by 0.05 e or more.", "A Bader charge is not an oxidation state: in a salt it's usually smaller, and in an alloy it also counts how the atoms share the space.", "Our own script averages the atoms' charges, and gives any maximum of the density on a bond between two like atoms of a non-metal or metalloid to those atoms.", "The remaining notes are on the crystal's structure and ground state.", "Without a U, the gap in r²SCAN+rVV10 of a compound with moments on an open d shell can be several times too narrow.", "r²SCAN+rVV10 can choose the wrong magnetic order, or give one to a crystal that really has none."], "caution": "The crystal's structure or ground state is in some doubt; see the notes after the results.", "structure": {"cell": {"a": 7.965, "b": 9.947, "c": 10.823, "alpha": 113.84, "beta": 96.99, "gamma": 106.4}, "sites": [["N", "2i", 0.2447, 0.061, 0.9384], ["H", "2i", 0.0246, 0.5748, 0.8999], ["H", "2i", 0.0562, 0.1143, 0.7186], ["H", "2i", 0.0869, 0.927, 0.5187], ["H", "2i", 0.1092, 0.3639, 0.926], ["H", "2i", 0.1779, 0.7225, 0.5445], ["H", "2i", 0.2107, 0.8296, 0.8146], ["H", "2i", 0.3043, 0.2971, 0.06], ["H", "2i", 0.2769, 0.8274, 0.1241], ["H", "2i", 0.3399, 0.0453, 0.3991], ["H", "2i", 0.4082, 0.5905, 0.7286], ["H", "2i", 0.3847, 0.6183, 0.9724], ["H", "2i", 0.459, 0.5657, 0.1862], ["H", "2i", 0.508, 0.1635, 0.6497], ["H", "2i", 0.5108, 0.8925, 0.7636], ["Ni", "1a", 0, 0, 0], ["C", "2i", 0.0189, 0.2055, 0.7057], ["C", "2i", 0.0001, 0.5356, 0.1907], ["C", "2i", 0.0487, 0.3466, 0.8227], ["C", "2i", 0.0619, 0.8174, 0.4263], ["C", "2i", 0.0836, 0.5583, 0.3237], ["C", "2i", 0.1164, 0.2899, 0.2382], ["C", "2i", 0.1136, 0.702, 0.4412], ["C", "2i", 0.142, 0.4403, 0.3416], ["C", "2i", 0.1833, 0.1887, 0.2798], ["C", "2i", 0.2829, 0.2511, 0.4227], ["C", "2i", 0.3039, 0.4047, 0.5176], ["C", "2i", 0.3021, 0.9507, 0.8561], ["C", "2i", 0.3567, 0.2121, 0.9953], ["C", "2i", 0.3583, 0.1646, 0.4725], ["C", "2i", 0.3964, 0.4718, 0.6586], ["C", "2i", 0.412, 0.8572, 0.1087], ["C", "2i", 0.4501, 0.2302, 0.6115], ["C", "2i", 0.4704, 0.9865, 0.8292], ["C", "2i", 0.4686, 0.3841, 0.7045], ["C", "2i", 0.4715, 0.7422, 0.0247], ["O", "2i", 0.0339, 0.2321, 0.1065], ["O", "2i", 0.1531, 0.0495, 0.1887], ["O", "2i", 0.2345, 0.4935, 0.4773]], "relaxed_in": "r²SCAN+rVV10", "starting_structure": "a measured one from the Crystallography Open Database"}, "values": {"mean_charges_e": {"N": -1.31, "H": 0.07, "Ni": 1.32, "C": 0.16, "O": -1.2}, "charges_of_unlike_sites_e": {"H1": 0.11, "H2": 0.06, "H3": 0.04, "H4": 0.05, "H5": 0.06, "H6": 0.1, "H7": 0.09, "H8": 0.11, "H9": 0.07, "H10": 0.07, "H11": 0.06, "H12": 0.04, "H13": 0.05, "H14": 0.08, "C1": -0.03, "C2": -0.06, "C3": -0.05, "C4": -0.03, "C5": 0.0, "C6": 0.78, "C7": -0.03, "C8": 0.45, "C9": 0.83, "C10": 0.0, "C11": 0.51, "C12": 0.52, "C13": 0.52, "C14": -0.03, "C15": 0.01, "C16": -0.03, "C17": -0.01, "C18": -0.02, "C19": -0.02, "C20": -0.04}, "mean_basin_volumes_Å3": {"N": 12.9, "H": 6.6, "Ni": 9.1, "C": 10.4, "O": 13.9}}, "ground_state": {"method": "r²SCAN+rVV10", "program": "our DFT code", "energy_above_hull_meV_per_atom": 211, "magnetic_order": "ferromagnetic", "kind_of_order_is_decided_in_this_method": false}, "notes_on_the_results": {"notes": ["The remaining notes are on the crystal's structure and ground state.", "Its volume ends 7% smaller than in the measured structure from which it began. The calculation leaves out thermal and zero-point expansion.", "The magnetic order is undecided, since the lowest states are too close to rank with confidence. The spins lie 8.0 Å or more apart and hardly couple, so they would be paramagnetic at all but the lowest temperatures."]}, "run_times": {"this_property": ["Our DFT code, r²SCAN+rVV10 single point with Bader charges (77 atoms, 64 k-points, spin-polarised): 5.3 min on 16 vCPUs (Intel Xeon)."]}}